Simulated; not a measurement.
{"material": "C2/m Hf₂Te(001) on P6₃/mmc Be(10-10)", "family": "joints between two conductors", "design": {"substrate": "Be", "film": "Hf2Te", "fit": 1}, "method": "One abrupt interface between two stoichiometric slabs in vacuum, at 0 K, with the film strained to the substrate. Each crystal was relaxed beforehand in r²SCAN+rVV10 in VASP. The learned potential PET-MAD ranked its faces and endings, and with D3 chose the arrangement, and but for a ferromagnet set the film's thinning and inner displacements and each slab's far face, which DFT holds as they are. r²SCAN+rVV10 in our DFT code (PAW, 480 eV, dipole correction) relaxed up to 6 Å on each side of the interface, and the same atoms of each slab alone, for up to three pairs of endings. The values are those of the pair with the highest work of separation less what its two cuts cost in the potential.", "check_against_measurements": {"summary": "The works were compared with published values for 30 pairs. The 6 pairs of solid elements, whose values rest on estimated surface energies, were 0.27 J/m² off (root mean square), but the 24 of a metal on a carbide, nitride or boride, mostly measured as liquid drops and then raised by 28% (the median by which the solid metals' calculated surface energies exceed their liquids' measured surface tensions), were 1.3 J/m² too high on average, and their differences hardly beat predicting none (1.15 against 1.26 J/m²). The work functions of 41 faces, nearly all of elements, were 0.31 eV off, and 0.11 eV too low on average. Works between other compounds, and the distance, are unchecked. About a fifth of the library was added after this comparison: most of its magnets, ordered alloys and semimetals, every crystal of over 24 atoms, and those with Pr, Nd or a noble gas.", "properties": {"work of separation": {"bar": "missed, with an error in a change of 1.18 J/m², against a bar of 0.45 and 1.44 for predicting no change", "least_change_taken_as_resolved": "1.45 J/m²"}, "contact potential": {"bar": "missed, with an error in a change of 0.41 eV, against a bar of 0.30 and 0.82 for predicting no change", "least_change_taken_as_resolved": "0.45 eV"}}}, "warnings": ["Nothing tests whether the two crystals would react, or whether this interface could be grown. Other faces, endings or oxygen contents can give very different values."], "substrate": {"formula": "Be", "space_group": "P6_3/mmc", "lattice_lengths_A": [2.261, 2.261, 3.574], "face": "(10-10)", "cells_in_the_ending": 1, "outer_planes_before_relaxing": "Be, Be at 0.7 Å, Be at 2.0 Å, Be at 2.6 Å", "bare_work_function_eV": 4.59}, "film": {"formula": "Hf2Te", "space_group": "C2/m", "lattice_lengths_A": [15.157, 3.735, 10.036], "face": "(001)", "cells_in_the_ending": 1, "outer_planes_before_relaxing": "HfTe, Te at 0.7 Å, Hf at 2.2 Å, Hf at 2.6 Å", "bare_work_function_eV": 3.44}, "fit": "2 cells of Hf₂Te(001) on 7 of Be(10-10), with [010] along [1-21-6], in 56.6 Å² and 132 atoms; the film is strained by +3.4% and −3.4% in the plane and +0.2% along its normal", "values": {"work_of_separation_J_per_m2": 1.87, "shortest_distance_across_A": 2.45, "contact_potential_eV": -1.15}, "standard_errors": {}, "definitions": {"work_of_separation_J_per_m2": "The energy to part the interface into two relaxed slabs, with the film still strained.", "shortest_distance_across_A": "The shortest distance between an atom of the substrate and one of the film.", "contact_potential_eV": "The film's work function less the substrate's, on the bare faces that join."}, "search": ["the learned potential PET-MAD, with D3's dispersion, relaxed 32 placings, and has a work of separation of 2.01 J/m² for this one", "Be ends, before relaxing and in one cell of its face, in Be, Be at 0.7 Å, Be at 2.0 Å, Be at 2.6 Å", "Hf₂Te ends, before relaxing and in one cell of its face, in HfTe, Te at 0.7 Å, Hf at 2.2 Å, Hf at 2.6 Å"], "other_endings": [], "bonding": "shortest distance across 2.45 Å (Te–Be, the film's atom first); contacts within 1.17 times their covalent radii and 0.7 Å of both atoms' shortest: Te–Be 5.3 per nm² at 2.45–2.66 Å, Hf–Be 19.4 per nm² at 2.60–3.05 Å", "structure": {"cell_A": [[2.261, 7.148, 0.0], [-6.784, 3.574, 0.0], [0.0, 0.0, 43.2]], "symbols": "Be Be Be Be Be Be Be Be Be Be Be Be Be Be Be Be Be Be Be Be Be Be Be Be Be Be Be Be Be Be Be Be Be Be Be Be Be Be Be Be Be Be Be Be Be Be Be Be Be Be Be Be Be Be Be Be Be Be Be Be Be Be Be Be Be Be Be Be Be Be Be Be Be Be Be Be Be Be Be Be Be Be Be Be Hf Te Te Hf Hf Hf Hf Hf Hf Te Te Hf Hf Te Te Hf Hf Hf Hf Hf Hf Te Te Hf Hf Te Te Hf Hf Hf Hf Hf Hf Te Te Hf Hf Te Te Hf Hf Hf Hf Hf Hf Te Te Hf", "substrate_atoms": 84, "positions_from_the_learned_potential_A": [[-3.4, 6.26, 6.58], [-4.53, 4.47, 7.13], [-2.26, 6.26, 8.49], [-3.39, 4.47, 9.08], [-3.39, 6.26, 10.42], [-4.52, 4.47, 11.03], [-2.26, 6.25, 12.34], [-3.39, 4.47, 12.95], [-3.39, 6.25, 14.27], [-4.54, 4.47, 14.92], [-2.27, 6.27, 16.23], [-3.38, 4.48, 16.78], [-3.4, 9.83, 6.58], [-4.53, 8.04, 7.13], [-4.52, 2.68, 8.49], [-3.39, 8.04, 9.08], [-3.39, 9.83, 10.42], [-4.52, 8.04, 11.03], [-4.52, 2.68, 12.34], [-3.39, 8.04, 12.96], [-3.38, 9.81, 14.3], [-4.54, 8.02, 14.95], [-4.51, 2.67, 16.25], [-3.4, 8.05, 16.84], [-1.14, 6.26, 6.58], [-2.27, 4.47, 7.13], [-0.0, 6.26, 8.49], [-1.13, 4.47, 9.08], [-1.13, 6.26, 10.42], [-2.26, 4.47, 11.03], [-0.0, 6.25, 12.34], [-1.14, 4.47, 12.97], [-1.13, 6.27, 14.29], [-2.23, 4.49, 14.92], [0.0, 6.28, 16.2], [-1.09, 4.53, 16.9], [-3.4, 2.68, 6.58], [-2.27, 8.04, 7.13], [-2.26, 2.68, 8.49], [-1.13, 8.04, 9.08], [-3.39, 2.68, 10.42], [-2.26, 8.04, 11.03], [-2.26, 2.68, 12.34], [-1.13, 8.05, 12.97], [-3.4, 2.7, 14.3], [-2.24, 8.03, 14.92], [-2.23, 2.72, 16.3], [-1.08, 8.05, 16.94], [-5.66, 6.26, 6.58], [-0.0, 0.9, 7.13], [-4.52, 6.26, 8.49], [-5.65, 4.47, 9.08], [-5.65, 6.26, 10.42], [0.0, 0.89, 11.03], [-4.52, 6.25, 12.34], [-5.65, 4.46, 12.97], [-5.65, 6.25, 14.27], [-0.01, 0.88, 14.88], [-4.52, 6.24, 16.21], [-5.7, 4.49, 16.85], [1.12, 6.26, 6.58], [-0.0, 4.47, 7.13], [-4.52, 9.83, 8.49], [1.13, 4.47, 9.08], [1.13, 6.26, 10.42], [0.0, 4.47, 11.03], [-4.52, 9.83, 12.34], [1.14, 4.46, 12.96], [1.13, 6.25, 14.27], [-0.0, 4.48, 14.85], [-4.57, 9.82, 16.23], [1.07, 4.45, 16.85], [-1.14, 2.68, 6.58], [-0.0, 8.04, 7.13], [-0.0, 2.68, 8.49], [-1.13, 0.89, 9.08], [-1.13, 2.68, 10.42], [0.0, 8.04, 11.03], [-0.0, 2.68, 12.34], [-1.14, 0.89, 12.95], [-1.14, 2.69, 14.28], [-0.0, 8.07, 14.9], [-0.01, 2.7, 16.16], [-1.13, 0.92, 16.77], [0.98, 4.29, 36.2], [-1.6, 3.09, 36.62], [-4.3, 5.48, 35.9], [-1.73, 5.06, 34.39], [0.06, 2.63, 33.95], [-3.81, 7.31, 33.58], [-2.42, 3.33, 32.03], [0.51, 4.44, 31.64], [-4.47, 5.54, 31.22], [-1.88, 5.12, 29.77], [-4.55, 7.54, 29.09], [-0.44, 2.78, 29.06], [1.02, 4.25, 26.49], [-1.65, 3.06, 26.47], [-4.32, 5.48, 25.79], [-1.73, 5.06, 24.34], [0.07, 2.59, 23.92], [-3.79, 7.28, 23.52], [-2.34, 3.26, 21.97], [0.56, 4.39, 21.54], [-4.38, 5.55, 21.23], [-1.8, 5.05, 19.68], [-4.47, 7.51, 19.11], [-0.41, 2.66, 18.71], [-0.15, 0.72, 36.2], [-0.47, 6.67, 36.62], [-3.17, 9.05, 35.9], [-0.6, 8.63, 34.39], [1.19, 6.2, 33.95], [-4.94, 3.74, 33.58], [-1.29, 6.9, 32.03], [-0.62, 0.87, 31.64], [-3.34, 9.12, 31.22], [-0.75, 8.69, 29.77], [-5.68, 3.96, 29.09], [0.69, 6.35, 29.06], [-0.11, 0.67, 26.49], [-0.52, 6.64, 26.47], [-3.19, 9.05, 25.79], [-0.6, 8.63, 24.34], [1.2, 6.17, 23.92], [-4.92, 3.7, 23.52], [-1.22, 6.82, 21.98], [-0.58, 0.83, 21.55], [-3.28, 9.1, 21.24], [-0.72, 8.63, 19.72], [-5.58, 3.94, 19.21], [0.71, 6.34, 18.72]], "relaxed_positions_A": [[-3.4, 6.26, 6.58], [-4.53, 4.47, 7.13], [-2.26, 6.26, 8.49], [-3.39, 4.47, 9.08], [-3.39, 6.26, 10.42], [-4.52, 4.47, 11.03], [-2.26, 6.25, 12.34], [-3.39, 4.47, 12.95], [-3.4, 6.25, 14.29], [-4.55, 4.46, 14.92], [-2.27, 6.26, 16.27], [-3.38, 4.47, 16.77], [-3.4, 9.83, 6.58], [-4.53, 8.04, 7.13], [-4.52, 2.68, 8.49], [-3.39, 8.04, 9.08], [-3.39, 9.83, 10.42], [-4.52, 8.04, 11.03], [-4.52, 2.68, 12.34], [-3.39, 8.04, 12.97], [-3.39, 9.81, 14.31], [-4.54, 8.02, 14.95], [-4.53, 2.66, 16.25], [-3.4, 8.03, 16.85], [-1.14, 6.26, 6.58], [-2.27, 4.47, 7.13], [-0.0, 6.26, 8.49], [-1.13, 4.47, 9.08], [-1.13, 6.26, 10.42], [-2.26, 4.47, 11.03], [0.0, 6.25, 12.34], [-1.14, 4.47, 12.96], [-1.13, 6.27, 14.3], [-2.23, 4.48, 14.9], [0.02, 6.27, 16.21], [-1.09, 4.51, 16.84], [-3.4, 2.68, 6.58], [-2.27, 8.04, 7.13], [-2.26, 2.68, 8.49], [-1.13, 8.04, 9.08], [-3.39, 2.68, 10.42], [-2.26, 8.04, 11.03], [-2.26, 2.68, 12.34], [-1.13, 8.05, 12.97], [-3.4, 2.7, 14.33], [-2.25, 8.03, 14.92], [-2.25, 2.72, 16.3], [-1.08, 8.04, 16.88], [-5.66, 6.26, 6.58], [-0.0, 0.9, 7.13], [-4.52, 6.26, 8.49], [-5.65, 4.47, 9.08], [-5.65, 6.26, 10.42], [0.0, 0.89, 11.03], [-4.52, 6.25, 12.34], [-5.65, 4.46, 12.97], [-5.65, 6.24, 14.28], [-0.01, 0.87, 14.88], [-4.52, 6.23, 16.22], [-5.71, 4.48, 16.86], [1.12, 6.26, 6.58], [-0.0, 4.47, 7.13], [-4.52, 9.83, 8.49], [1.13, 4.47, 9.08], [1.13, 6.26, 10.42], [0.0, 4.47, 11.03], [-4.52, 9.83, 12.34], [1.13, 4.46, 12.96], [1.14, 6.25, 14.28], [-0.01, 4.47, 14.85], [-4.54, 9.82, 16.24], [1.07, 4.45, 16.85], [-1.14, 2.68, 6.58], [-0.0, 8.04, 7.13], [-0.0, 2.68, 8.49], [-1.13, 0.89, 9.08], [-1.13, 2.68, 10.42], [0.0, 8.04, 11.03], [0.0, 2.68, 12.34], [-1.13, 0.89, 12.95], [-1.13, 2.69, 14.29], [-0.0, 8.06, 14.89], [-0.01, 2.69, 16.17], [-1.13, 0.93, 16.78], [0.96, 4.37, 36.29], [-1.63, 3.17, 36.71], [-4.32, 5.55, 35.99], [-1.76, 5.13, 34.48], [0.03, 2.7, 34.04], [-3.83, 7.38, 33.67], [-2.44, 3.4, 32.12], [0.49, 4.51, 31.73], [-4.5, 5.62, 31.31], [-1.91, 5.19, 29.86], [-4.57, 7.61, 29.18], [-0.46, 2.85, 29.15], [1.0, 4.32, 26.58], [-1.68, 3.14, 26.56], [-4.34, 5.55, 25.88], [-1.76, 5.13, 24.43], [0.05, 2.67, 24.01], [-3.81, 7.35, 23.61], [-2.31, 3.31, 22.06], [0.6, 4.43, 21.65], [-4.36, 5.61, 21.29], [-1.75, 5.1, 19.79], [-4.49, 7.58, 19.17], [-0.42, 2.7, 18.74], [-0.17, 0.79, 36.29], [-0.5, 6.74, 36.71], [-3.19, 9.13, 35.99], [-0.63, 8.7, 34.48], [1.16, 6.27, 34.04], [-4.96, 3.81, 33.67], [-1.31, 6.97, 32.12], [-0.64, 0.94, 31.73], [-3.37, 9.19, 31.31], [-0.78, 8.76, 29.86], [-5.7, 4.03, 29.18], [0.67, 6.42, 29.15], [-0.13, 0.75, 26.58], [-0.55, 6.71, 26.56], [-3.21, 9.13, 25.88], [-0.63, 8.71, 24.43], [1.18, 6.24, 24.01], [-4.94, 3.78, 23.61], [-1.18, 6.89, 22.06], [-0.54, 0.88, 21.64], [-3.28, 9.17, 21.3], [-0.69, 8.69, 19.81], [-5.55, 3.99, 19.25], [0.7, 6.41, 18.76]], "largest_force_eV_per_A": 0.064}, "run_times": ["structure search with the learned potential PET-MAD and D3 (132 atoms): 175 s on 16 vCPUs (AMD EPYC).", "r²SCAN+rVV10 relaxation of a slab in our DFT code, 3 runs (48 to 132 atoms): 65 to 205 s each on 16 vCPUs (AMD EPYC, Intel Xeon).", "r²SCAN+rVV10 single point of a slab in our DFT code, 3 runs (48 to 132 atoms): 23 to 252 s each on 16 vCPUs (AMD EPYC)."]}